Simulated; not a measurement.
{"formula": "La2MgCo9", "space_group": "R3m", "property": "relaxed structure and formation energy", "method": {"name": "r²SCAN", "program": "dft", "known_error": "On magnetic metals in our tests, it missed measured formation enthalpies by 0.08 eV per atom and volumes by 2% on average. Its competing phases and elements may have used any of our builds. Put on one zero, their energies agreed within 0.13 meV per atom in nine of ten, but about one magnetic run in fifty ended in another state."}, "notes": ["The hull is built from a list of measured and predicted phases of these elements, in the same method. Most of those were relaxed by a learned potential and then loosely by DFT, which in a few left the potential's cell as it was.", "In our tests the cohesive energies of 22 transition metals missed by 0.4 eV per atom on average, and a compound carries its elements' errors in proportion.", "The states at the Fermi level are averaged over about 0.1 eV.", "A label such as La1 counts that element's sites, in the structure's order.", "The formation energy is relative to double hcp La, hcp Mg and ferromagnetic fcc Co (lower in r²SCAN than its usual form).", "Our list of phases has no other structure of this formula, so none was compared.", "r²SCAN puts the magnetic metals Cr, Fe and Co too low in energy beside many of their compounds, so one that has been made can seem unstable, most of all where that element is among its competing phases. In our tests, the formation energies of CoSb, Co₂P, Zr₂Co, HfCo₂, FeGe, FeSi and Cr₃Si lay about 0.1 to 0.2 eV per atom above measured ones, but those of Pt's alloys with Cr or Fe (CrPt₃, FePt, FePt₃ and Fe₃Pt) lay about as far below.", "r²SCAN can give a metal moments that are too large, or that the real one lacks, and can choose the wrong order."], "values": {"formation_energy_eV_per_atom": 0.062, "energy_above_hull_meV_per_atom": 100, "cohesive_energy_eV_per_atom": 4.28, "band_gap_eV": 0.0, "states_at_fermi_level_per_eV_per_atom": 0.92, "unenhanced_sommerfeld_coefficient_mJ_per_K2_per_mol_of_atoms": 2.16, "density_g_per_cm3": 7.69, "volume_Å3_per_atom": 14.98, "magnetic_order": "ferromagnetic", "kind_of_order_is_decided_in_this_method": true, "net_moment_μB_per_formula_unit": 13.17, "dimensions_of_bonding": 3, "is_polar": true, "nearest_neighbours_Å": {"Co–Co": 2.36, "Mg–Co": 2.94, "La–Co": 2.96}, "neighbours": {"La1": "12 Co (9 at 2.96 and 3 at 3.01 Å), 3 Mg at 3.17 Å and 1 La at 3.46 Å", "La2": "18 Co (6 at 2.97, 6 at 3.18 and 6 at 3.25 Å), 1 Mg at 3.30 Å and 1 La at 3.46 Å", "Mg": "12 Co (6 at 2.94, 3 at 2.99 and 3 at 3.02 Å) and 4 La (3 at 3.17 and 1 at 3.30 Å)", "Co1 and Co3": "9 Co (6 at 2.36 to 2.51 and 3 at 2.97 Å) and 3 La at 2.97 Å", "Co2": "6 Co (3 at 2.46 and 3 at 2.48 Å), 3 La at 3.01 Å and 3 Mg at 3.02 Å [icosahedron]", "Co4": "7 Co at 2.38 to 2.64 Å, 2 Mg at 2.94 Å and 3 La (1 at 2.96 and 2 at 3.18 Å) [icosahedron]", "Co5": "7 Co at 2.36 to 2.63 Å, 4 La (2 at 2.96 and 2 at 3.25 Å) and 1 Mg at 2.99 Å [icosahedron]"}, "lowest_mixture_of_other_formulas": [{"formula": "LaCo13", "space_group": "Fm-3c", "share_of_atoms": 0.467, "formation_energy_eV_per_atom": -0.012, "structure_is_from": "the Materials Project"}, {"formula": "LaCo3", "space_group": "R-3m", "share_of_atoms": 0.422, "formation_energy_eV_per_atom": -0.036, "structure_is_from": "Alexandria"}, {"formula": "LaMg3", "space_group": "Fm-3m", "share_of_atoms": 0.111, "formation_energy_eV_per_atom": -0.152, "structure_is_from": "the Materials Project"}], "energy_above_that_mixture_meV_per_atom": 100}, "structure": {"cell": {"a": 5.138, "c": 23.593}, "sites": [["La", "3a", 0, 0, 0], ["La", "3a", 0, 0, 0.1466], ["Mg", "3a", 0, 0, 0.2864], ["Co", "3a", 0, 0, 0.4721], ["Co", "3a", 0, 0, 0.6448], ["Co", "3a", 0, 0, 0.8149], ["Co", "9b", 0.1623, 0.8377, 0.5593], ["Co", "9b", 0.1703, 0.8297, 0.3955]], "relaxed_in": "r²SCAN", "before_relaxation": {"source": "a guess, made by putting other elements into another crystal's structure, and relaxing or resizing it with learned potentials", "space_group": "R3m", "cell": {"a": 5.072, "c": 24.299}, "sites": [["La", "3a", 0, 0, 0], ["La", "3a", 0, 0, 0.1445], ["Mg", "3a", 0, 0, 0.2834], ["Co", "3a", 0, 0, 0.4724], ["Co", "3a", 0, 0, 0.6479], ["Co", "3a", 0, 0, 0.8208], ["Co", "9b", 0.1586, 0.8414, 0.5607], ["Co", "9b", 0.1702, 0.8298, 0.3962]]}}, "notes_on_the_results": {"notes": ["DFT reaches this structure both by itself and after a learned potential has taken the relaxation's first steps. No distortion of lower symmetry was looked for, except any that an order of spins or orbitals brings, so the crystal may be unstable against one."]}, "run_times": {"relaxation_and_ground_state": ["The learned potential PET-OMat, first guess at the structure, which DFT may not use (12 atoms): 11 s on 4 vCPUs (AMD EPYC).", "r²SCAN single point, 3 runs (12 atoms, spin-polarised): from 50 s (64 k-points) to 2.0 min (196 k-points, light settings) on 4 vCPUs (AMD EPYC), summing to 4.4 min.", "r²SCAN single point, 2 runs (spin-polarised, light settings): 28 s (24 atoms, 98 k-points) and 2.2 min (12 atoms, 196 k-points) on 16 vCPUs (AMD EPYC).", "r²SCAN relaxation, 9 runs (spin-polarised): from 18 s (12 atoms, 108 k-points, 6 steps) to 67 s (24 atoms, 98 k-points, 7 steps) on 16 vCPUs, summing to 6.4 min.", "r²SCAN single point, 17 runs: from 16 s (12 atoms, 49 k-points, spin-polarised) to 60 s (12 atoms, 196 k-points, spin-polarised, light settings) on 4 vCPUs, summing to 11 min.", "r²SCAN single point, 20 runs (spin-polarised): from 12 s (24 atoms, 98 k-points, light settings) to 1.8 min (24 atoms, 392 k-points) on 16 vCPUs, summing to 9.4 min.", "r²SCAN relaxation (24 atoms, 121 k-points, spin-polarised, 10 steps): 11 min on 16 vCPUs (Intel Xeon).", "r²SCAN single point with band energies (12 atoms, 784 k-points, bands at 150 k-points, spin-polarised): 59 s on 16 vCPUs (AMD EPYC).", "Together these used 9.0 vCPU-hours."]}}